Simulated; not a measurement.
{"formula": "C6H5F3N2OS", "space_group": "Pnma", "property": "orbital make-up of the electronic states", "method": {"name": "r²SCAN+rVV10, with Löwdin's projections of the states", "program": "our DFT code", "known_error": "In our tests on 61 crystals, our DFT code and VASP agreed within 0.05 eV on a centre and 1 point on a share nine times in ten, but another choice of orbitals often changes a share by 10 to 60% of itself, and typically moves a centre by 0.1 eV, or by 0.3 for an early metal's d and 0.7 for a metal's p."}, "notes": ["Our DFT code projects the states on free atoms' orbitals, made orthogonal by Löwdin's method, and our own script averages over energy, so counts and shares are approximate.", "A shell's centre is the mean energy of the middle 80% of its filled states, over all its element's atoms, and its marks are the means around their 10% and 90% points. Its count includes its share of the bonds, so a formally empty shell has one too.", "Energies are from the valence-band top, and states are counted down to −12 eV. A shell may have gaps between its marks, so its centre is a mean and needn't be a level. Weight in a distant band can pull a mark far out, and the centre too.", "The shares of the highest filled and the lowest empty state are means over any states that are degenerate with them. Those within 0.3 eV can differ, since a flatter band nearby can outweigh that state.", "The rest of the states lies in shells that aren't named, such as most elements' outer s, or in no orbital, as between the atoms.", "The remaining notes are on the crystal's structure and ground state.", "In a crystal of molecules, the gap in r²SCAN+rVV10 was typically 35 to 45% narrower than by G₀W₀ in our tests."], "caution": "Some of these results are doubtful; see the notes after them.", "structure": {"cell": {"a": 16.914, "b": 6.659, "c": 6.747}, "sites": [["C", "4c", 0.0026, 0.25, 0.0049], ["C", "4c", 0.0802, 0.25, 0.3117], ["C", "4c", 0.1445, 0.25, -0.0037], ["C", "4c", 0.1511, 0.25, 0.1951], ["C", "4c", 0.215, 0.25, 0.8597], ["C", "4c", 0.4376, 0.25, 0.1682], ["H", "4c", 0.0694, 0.25, 0.7532], ["H", "4c", 0.2073, 0.25, 0.2701], ["H", "4c", 0.3865, 0.25, 0.2649], ["H", "8d", 0.0619, 0.6175, 0.5736], ["O", "4c", 0.0794, 0.25, 0.4938], ["N", "4c", 0.0085, 0.25, 0.2079], ["N", "4c", 0.073, 0.25, 0.9051], ["S", "4c", 0.4182, 0.25, 0.6222], ["F", "4c", 0.2826, 0.25, 0.9616], ["F", "8d", 0.2147, 0.0874, 0.7418]], "relaxed_in": "r²SCAN+rVV10", "starting_structure": "a measured one from the Crystallography Open Database"}, "values": {"filled_shells": {"C 2p": {"electrons_per_atom": 2.3, "centre_eV": -6.27, "lower_mark_eV": -10.4, "upper_mark_eV": -2.5}, "H 1s": {"electrons_per_atom": 0.6, "centre_eV": -6.07, "lower_mark_eV": -10.1, "upper_mark_eV": -3.5}, "O 2p": {"electrons_per_atom": 4.7, "centre_eV": -3.57, "lower_mark_eV": -7.5, "upper_mark_eV": -1.5}, "N 2p": {"electrons_per_atom": 3.4, "centre_eV": -6.52, "lower_mark_eV": -11.1, "upper_mark_eV": -1.2}, "S 3p": {"electrons_per_atom": 4.4, "centre_eV": -1.14, "lower_mark_eV": -4.8, "upper_mark_eV": 0.0}, "F 2p": {"electrons_per_atom": 5.1, "centre_eV": -6.58, "lower_mark_eV": -10.2, "upper_mark_eV": -4.8}}, "shares_within_0.3_eV_of_the_valence_band_top_percent": {"S 3p": 79, "C 2p": 9, "N 2p": 7, "O 2p": 2, "the rest": 3}, "shares_within_0.3_eV_of_the_conduction_band_bottom_percent": {"C 2p": 66, "N 2p": 15, "O 2p": 9, "F 2p": 3, "S 3p": 2, "H 1s": 1, "the rest": 4}, "shares_of_the_highest_filled_state_percent": {"S 3p": 89, "C 2p": 5, "N 2p": 2, "O 2p": 1, "the rest": 3}, "shares_of_the_lowest_empty_state_percent": {"C 2p": 67, "N 2p": 14, "O 2p": 8, "F 2p": 3, "S 3p": 2, "H 1s": 1, "the rest": 4}}, "ground_state": {"method": "r²SCAN+rVV10", "program": "our DFT code", "energy_above_hull_meV_per_atom": 234, "magnetic_order": "none"}, "notes_on_the_results": {"notes": ["What a shell has below the lowest energy that is counted, as in the 2s bands of N, O and F, is left out, so its count can be short. That limit may run through a band here, so the marks and centres of C 2p, H 1s, N 2p and F 2p may depend on it.", "The remaining notes are on the crystal's structure and ground state.", "Its volume ends 8% smaller than in the measured structure from which it began. The calculation leaves out thermal and zero-point expansion."]}, "run_times": {"this_property": ["Our DFT code, r²SCAN+rVV10 single point with density of states (72 atoms, 48 k-points, 324-point k-mesh for the density of states): 4.7 min on 16 vCPUs (Intel Xeon)."]}}